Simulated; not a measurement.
{"formula": "ScTaO4", "space_group": "P2_1/c", "property": "effective masses", "method": {"name": "r²SCAN without spin–orbit coupling or phonons, as the bare bands' conductivity masses, averaged over each edge's carriers at 300 K", "program": "The DFT code and BoltzTraP2 26.3.1", "known_error": "In our tests against HSE06 with spin–orbit coupling, r²SCAN's mean masses were 8% off for the electrons of 12 semiconductors and 13% off for the holes of nine, which were mostly too light."}, "notes": ["A carrier's mass is the harmonic mean over directions.", "The distance to the next band is the least at one k-point, among the states within 0.1 eV of the edge.", "The remaining notes are on the crystal's structure and ground state.", "In a wide-gap oxide of Ti, V, Nb, Ta, Mo or W, the gap in r²SCAN is typically 0 to 15% below the measured edge of absorption, by our tests."], "values": {"electron_mass_mₑ": 0.74, "electron_masses_by_direction_mₑ": {"along c": 0.37, "along b": 0.84, "normal to the bc plane": 6.1}, "electron_density_of_states_mass_mₑ": 1.1, "effective_density_of_conduction_states_at_300_K_per_cm3": 3e+19, "conduction_bottom_at": "Γ", "distance_to_the_next_conduction_band_eV": 0.53, "hole_mass_mₑ": 2.3, "hole_masses_by_direction_mₑ": {"along b": 2.0, "at 7° from [10−1]": 2.2, "at 7° from [101]": 3.0}, "hole_density_of_states_mass_mₑ": 2.4, "effective_density_of_valence_states_at_300_K_per_cm3": 9.5e+19, "valence_top_at": "Γ", "distance_to_the_next_valence_band_eV": 0.26}, "structure": {"cell": {"a": 5.706, "b": 4.775, "c": 5.677, "beta": 112.93}, "sites": [["Sc", "2a", 0, 0, 0], ["Ta", "2d", 0.5, 0, 0.5], ["O", "4e", 0.1681, 0.1828, 0.3642], ["O", "4e", 0.3626, 0.707, 0.6682]], "relaxed_in": "r²SCAN", "starting_structure": "a calculated one from the Alexandria database"}, "ground_state": {"method": "r²SCAN", "program": "dft", "energy_above_hull_meV_per_atom": 27, "magnetic_order": "none"}, "notes_on_the_results": {"notes": ["The remaining notes are on the crystal's structure and ground state.", "The crystal lies 27 meV per atom above another structure of this formula, one from the Materials Project in space group P2/c."]}, "run_times": {"this_property": ["r²SCAN single point with band energies (12 atoms, 64 k-points, bands at 112 k-points): 17 s on 4 vCPUs (AMD EPYC).", "r²SCAN single point with band energies, 4 runs (12 atoms, 64 k-points): from 7 s to 11 s (both of those: bands at 320 k-points) on 16 vCPUs (AMD EPYC), summing to 36 s.", "BoltzTraP2, band interpolation and Boltzmann transport (12 atoms, 4 bands, 630 irreducible k-points): 11 s on 4 vCPUs (Intel Xeon).", "Together these used 11 vCPU-minutes."]}}